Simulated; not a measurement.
{"formula": "AgPN2", "space_group": "I-42d", "property": "piezoelectric response", "method": {"name": "r²SCAN, from the Berry phases and stresses of strained cells, the Born charges and the vibrations at Γ, at 0 K", "program": "dft", "known_error": "In our tests of r²SCAN on three crystals like wurtzite, d₃₃ was 2 to 20% from the measured one, and a soft crystal's coefficients, or those whose electrons' and atoms' parts largely cancel, can be much further off."}, "notes": ["The coefficients are the independent ones of one domain, in Voigt's notation, with x along a and y in the plane of a and b. e is for a held strain, and d for a free crystal. Both change sign in the inverted crystal.", "The remaining notes are on the crystal's structure and ground state.", "The gap in r²SCAN is typically 20 to 30% too narrow, by our tests."], "caution": "Some of these results are doubtful; see the notes after them.", "values": {"largest_longitudinal_e_C_per_m2": 0.25, "largest_longitudinal_d_pC_per_N": 1.3, "largest_shear_d_pC_per_N": 2.5, "size_of_hydrostatic_d_pC_per_N": 0.0, "largest_longitudinal_g_mV_m_per_N": 12.7, "largest_thickness_coupling_k2_percent": 0.2, "largest_shear_thickness_coupling_k2_percent": 0.5, "largest_clamped_film_e31f_C_per_m2": 0.24, "largest_harvesting_figure_GPa": 0.58, "e_C_per_m2": {"e14": 0.23, "e36": 0.2}, "d_pC_per_N": {"d14": 2.0, "d36": 2.5}, "elastic_constants_GPa": {"C11": 312, "C12": 118, "C13": 163, "C33": 275, "C44": 112, "C66": 82.0}}, "structure": {"cell": {"a": 4.868, "c": 7.447}, "sites": [["Ag", "4a", 0, 0, 0], ["P", "4b", 0, 0, 0.5], ["N", "8d", 0.3785, 0.25, 0.125]], "relaxed_in": "r²SCAN", "starting_structure": "a calculated one from the Alexandria database"}, "ground_state": {"method": "r²SCAN", "program": "dft", "energy_above_hull_meV_per_atom": 114, "magnetic_order": "none"}, "notes_on_the_results": {"notes": ["The longitudinal e is largest in size along (x, y, z) = (0.58, 0.58, 0.58), at +0.25 C/m². Of that, −0.75 comes from the electrons with the atoms held, and +1.00 from the atoms' shifts.", "A plate's most nearly longitudinal thickness vibration has a coupling k² of up to 0.2%, with the plate's normal along (x, y, z) = (0.59, 0.59, 0.56). Along it, the static permittivity with the cell held is 11.2, and the stiffness against stretching is 333 GPa. A shear thickness vibration's k² is up to 0.5%, with the normal along (x, y, z) = (0.73, 0.00, 0.68). Its motion is along (x, y, z) = (0.00, 1.00, 0.00), with an e of 0.21 C/m² in size and a stiffness at zero field of 95.9 GPa. The static permittivity along that normal is 11.1.", "In a film that its substrate holds in the plane, the transverse coefficient e₃₁,f, which is the charge on its faces for a stretch in the plane, is up to 0.24 C/m² in size, with the film's normal along (x, y, z) = (0.44, 0.76, 0.47). With that normal, e₃₁,f is −0.24 C/m² for a stretch along (x, y, z) = (0.77, −0.05, −0.63), against −0.13 for one across that. Of the −0.24, +0.71 comes from the electrons with the atoms held, and −0.95 from the atoms' shifts. The harvesting figure e₃₁,f²/ε is up to 0.58 GPa, with the normal along (x, y, z) = (0.44, 0.76, 0.48), where the film's relative permittivity is 11.2.", "In size, the largest longitudinal d is 1.3 pC/N, along (x, y, z) = (0.58, 0.58, 0.58). The largest voltage coefficient g of a plate with electrodes on its faces, which is d over the free crystal's permittivity, both along its normal, is 12.7 mV m/N, along (x, y, z) = (0.58, 0.58, 0.58). The largest shear coefficient of any cut is 2.5 pC/N in size, with the field along c, and the shear in the plane normal to the field. The crystal isn't polar, so an equal pressure on all sides gives no polarisation.", "The electrons' and the atoms' parts largely cancel, so e and the figures that follow from it are rough."]}, "run_times": {"this_property": ["r²SCAN DFPT Γ-point phonons, permittivity and Born charges with their ground state (8 atoms, 5×5×5 k-mesh, further k-points of its own for the field's response): 36 s on 4 vCPUs (AMD EPYC).", "r²SCAN single point with Berry-phase polarisation, 5 runs (8 atoms, 5×5×5 k-mesh): 7 to 12 s each on 4 vCPUs (AMD EPYC), summing to 48 s.", "Together these used 5.6 vCPU-minutes."]}}